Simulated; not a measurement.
{"formula": "La4Co3Cu", "space_group": "Pmm2", "property": "relaxed structure and formation energy", "method": {"name": "r²SCAN", "program": "dft", "known_error": "On magnetic metals in our tests, it missed measured formation enthalpies by 0.08 eV per atom and volumes by 2% on average. Its competing phases and elements may have used any of our builds. Put on one zero, their energies agreed within 0.13 meV per atom in nine of ten, but about one magnetic run in fifty ended in another state."}, "notes": ["The hull is built from a list of measured and predicted phases of these elements, in the same method. Most of those were relaxed by a learned potential and then loosely by DFT, which in a few left the potential's cell as it was.", "In our tests the cohesive energies of 22 transition metals missed by 0.4 eV per atom on average, and a compound carries its elements' errors in proportion.", "The states at the Fermi level are averaged over about 0.1 eV.", "A label such as La1 counts that element's sites, in the structure's order.", "The formation energy is relative to double hcp La, ferromagnetic fcc Co (lower in r²SCAN than its usual form) and fcc Cu.", "Our list of phases has no other structure of this formula, so none was compared.", "r²SCAN puts the magnetic metals Cr, Fe and Co too low in energy beside many of their compounds, so one that has been made can seem unstable, most of all where that element is among its competing phases. In our tests, the formation energies of CoSb, Co₂P, Zr₂Co, HfCo₂, FeGe, FeSi and Cr₃Si lay about 0.1 to 0.2 eV per atom above measured ones, but those of Pt's alloys with Cr or Fe (CrPt₃, FePt, FePt₃ and Fe₃Pt) lay about as far below.", "r²SCAN can give a metal moments that are too large, or that the real one lacks, and can choose the wrong order."], "structure": {"cell": {"a": 4.655, "b": 4.65, "c": 8.479}, "sites": [["La", "1a", 0, 0, 0], ["La", "1b", 0, 0.5, 0.3245], ["La", "1c", 0.5, 0, 0.4751], ["La", "1d", 0.5, 0.5, 0.7994], ["Co", "1a", 0, 0, 0.6674], ["Co", "1b", 0, 0.5, 0.6397], ["Co", "1c", 0.5, 0, 0.1911], ["Cu", "1d", 0.5, 0.5, 0.131]], "relaxed_in": "r²SCAN", "before_relaxation": {"source": "a calculated one from the Alexandria database", "space_group": "Pmm2", "cell": {"a": 4.483, "b": 4.67, "c": 8.629}, "sites": [["La", "1a", 0, 0, 0], ["La", "1b", 0, 0.5, 0.3323], ["La", "1c", 0.5, 0, 0.499], ["La", "1d", 0.5, 0.5, 0.7999], ["Co", "1a", 0, 0, 0.71], ["Co", "1b", 0, 0.5, 0.6141], ["Co", "1c", 0.5, 0, 0.2149], ["Cu", "1d", 0.5, 0.5, 0.1267]]}}, "values": {"formation_energy_eV_per_atom": -0.011, "energy_above_hull_meV_per_atom": 82, "cohesive_energy_eV_per_atom": 4.24, "band_gap_eV": 0.0, "states_at_fermi_level_per_eV_per_atom": 0.86, "unenhanced_sommerfeld_coefficient_mJ_per_K2_per_mol_of_atoms": 2.03, "density_g_per_cm3": 7.2, "volume_Å3_per_atom": 22.94, "magnetic_order": "antiferromagnetic", "kind_of_order_is_decided_in_this_method": true, "net_moment_μB_per_formula_unit": 0.0, "dimensions_of_bonding": 3, "is_polar": true, "nearest_neighbours_Å": {"Co–Co": 2.34, "Co–Cu": 2.38, "La–Co": 2.41}, "neighbours": {"La1": "3 Co (1 at 2.82 and 2 at 2.84 Å), 4 Cu at 3.47 Å and 6 La (2 at 3.60 and 4 at 3.70 Å)", "La2": "1 Co at 2.67 Å, 2 Cu at 2.85 Å and 6 La (4 at 3.53 and 2 at 3.60 Å) [4 more Co at 3.48 Å]", "La3": "3 Co (1 at 2.41 and 2 at 2.84 Å) and 6 La (4 at 3.53 and 2 at 3.60 Å) [4 more Co at 3.57 Å]", "La4": "2 Co at 2.69 Å, 1 Cu at 2.81 Å and 6 La (2 at 3.60 and 4 at 3.70 Å) [4 more Co at 3.47 Å]", "Co1 and Co2": "2 Co at 2.34 Å (168° apart) and 3 La at 2.67 to 2.84 Å", "Co3": "2 Cu at 2.38 Å and 3 La (1 at 2.41 and 2 at 2.84 Å)", "Cu": "2 Co at 2.38 Å (155° apart) and 7 La (1 at 2.81, 2 at 2.85 and 4 at 3.47 Å)"}, "lowest_mixture_of_other_formulas": [{"formula": "LaCo", "space_group": "P6_3/mmc", "share_of_atoms": 0.75, "formation_energy_eV_per_atom": -0.07, "structure_is_from": "our own calculations"}, {"formula": "LaCu", "space_group": "Pnma", "share_of_atoms": 0.25, "formation_energy_eV_per_atom": -0.162, "structure_is_from": "the Materials Project"}], "energy_above_that_mixture_meV_per_atom": 82}, "notes_on_the_results": {"notes": ["DFT reaches this structure both by itself and after a learned potential has taken the relaxation's first steps. No distortion of lower symmetry was looked for, except any that an order of spins or orbitals brings, so the crystal may be unstable against one."]}, "run_times": {"relaxation_and_ground_state": ["The learned potential PET-OMat, first guess at the structure, which DFT may not use (8 atoms): 12 s on 4 vCPUs (AMD EPYC).", "r²SCAN single point, 2 runs (8 atoms, 48 k-points, spin-polarised): 65 s to 3.4 min each on 4 vCPUs (AMD EPYC).", "r²SCAN relaxation, 4 runs (spin-polarised): from 27 s (8 atoms, 90 k-points, 8 steps) to 78 s (16 atoms, 108 k-points, 6 steps) on 16 vCPUs (AMD EPYC), summing to 3.5 min.", "r²SCAN single point, 8 runs (8 atoms, light settings): from 18 s (180 k-points) to 46 s (216 k-points, spin-polarised) on 4 vCPUs (AMD EPYC), summing to 5.1 min.", "r²SCAN single point, 14 runs (spin-polarised): from 36 s (16 atoms, 90 k-points, light settings) to 87 s (16 atoms, 108 k-points, light settings) on 16 vCPUs (AMD EPYC), summing to 12 min.", "r²SCAN single point with band energies (16 atoms, 270 k-points, bands at 142 k-points, spin-polarised): 2.6 min on 16 vCPUs (AMD EPYC).", "Together these used 5.5 vCPU-hours."]}}